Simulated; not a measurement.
{"formula": "FeIr2Pd", "space_group": "R-3m", "property": "band gap", "method": {"name": "HSE06, without phonons or spin–orbit coupling", "program": "dft", "known_error": "In our tests HSE06 closed several narrow gaps, of up to 0.3 eV, and an optical one of 0.75 eV. A zero can also be false where the real crystal has a lower symmetry."}, "notes": ["The remaining notes are on the crystal's structure and ground state.", "r²SCAN puts the magnetic metals Cr, Fe and Co too low in energy beside many of their compounds, so one that has been made can seem unstable, most of all where that element is among its competing phases.", "r²SCAN can give a metal moments that are too large, or that the real one lacks, and can choose the wrong order."], "values": {"band_gap_eV": 0.0}, "structure": {"cell": {"a": 2.716, "c": 26.106}, "sites": [["Fe", "3a", 0, 0, 0], ["Ir", "6c", 0, 0, 0.2549], ["Pd", "3b", 0, 0, 0.5]], "relaxed_in": "r²SCAN", "starting_structure": "a calculated one from the Alexandria database"}, "ground_state": {"method": "r²SCAN", "program": "dft", "energy_above_hull_meV_per_atom": 114, "band_gap_eV": 0.0, "band_gap_with_spin_orbit_eV": 0.0, "magnetic_order": "ferromagnetic"}, "notes_on_the_results": {"notes": ["Neither spin has a gap at the Fermi level in HSE06."]}, "run_times": {"this_property": ["HSE06 single point with band energies (4 atoms, 256 k-points, bands at 6 k-points, spin-polarised): 40 s on 16 vCPUs (Intel Xeon).", "HSE06 single point (4 atoms, 256 k-points, spin-polarised): 9 s on 16 vCPUs (AMD EPYC).", "Together these used 13 vCPU-minutes."]}}